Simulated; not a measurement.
{"formula": "Ag4P2S7", "space_group": "C2/c", "property": "point defect", "of": {"defect": "As on S's site", "site": ["S", "4e", 0, -0.0024, 0.25]}, "method": {"name": "r²SCAN supercell at one k-point, searched from several starting structures in PBEsol, corrected for its size, and set against HSE06's band edges", "program": "VASP 6.6.1, with our DFT code for the band edges and the permittivity, and pydefect 0.10.1 for the correction", "known_error": "Twenty-four acceptors' levels were 0.26 eV from measured ones on average, and mostly too deep; formation energies were 0.5 eV off for Schottky and Frenkel pairs, nearly all in halides, and a like calculation of neutral oxygen vacancies was 0.8 eV off."}, "notes": ["The remaining notes are on the crystal's structure and ground state.", "r²SCAN puts Cu's and Ag's filled d levels too high, so such a compound's gap is typically 0.6 to 1.1 eV too narrow, and can close."], "caution": "Some of these results are doubtful; see the notes after them.", "structure": {"cell": {"a": 10.881, "b": 6.547, "c": 16.333, "beta": 106.73}, "sites": [["Ag", "8f", 0.0394, 0.2153, 0.0538], ["Ag", "8f", 0.2421, 0.2084, 0.662], ["P", "8f", 0.1088, 0.1779, 0.8567], ["S", "4e", 0, -0.0024, 0.25], ["S", "8f", 0.0047, 0.3654, 0.5993], ["S", "8f", 0.1731, 0.064, 0.4359], ["S", "8f", 0.2439, 0.1786, 0.1766]], "relaxed_in": "r²SCAN", "starting_structure": "a measured one from the Crystallography Open Database"}, "values": {"host_band_gap_eV": 2.9, "stable_charges": [1, 0, -1], "transition_levels": [{"charges": "+1/0", "above_valence_band_eV": 0.45, "below_conduction_band_eV": 2.45}, {"charges": "0/-1", "above_valence_band_eV": 1.15, "below_conduction_band_eV": 1.75}], "formation_energy_with_fermi_level_at_valence_band_top_eV": {"+1": 1.0, "0": 1.46, "-1": 2.6}, "formation_energy_with_fermi_level_in_mid_gap_eV": 1.16, "growth_for_these_energies": {"favours_the_defect": "most", "chemical_potentials_from_elements_at_0_K_eV": {"As": -0.38, "S": -0.18}, "in_equilibrium_with": ["solid Ag₃PS₄ from the Materials Project", "solid Ag₂PS₃ from the Materials Project", "solid AsPS₄ (structure by analogy)"]}, "unpaired_electrons": {"+1": 0, "0": 1, "-1": 0}, "capture_of_a_carrier": {"charge_before": 0, "captures": "electron", "zero_phonon_line_eV": 1.75, "relaxation_energy_eV": 0.24, "mean_phonon_energy_meV": 40, "huang_rhys_factor": 6.1, "classical_barrier_to_nonradiative_capture_eV": 2.33, "emission_peak_if_radiative_eV": 1.51, "emission_width_at_300_K_eV": 0.29}}, "ground_state": {"method": "r²SCAN", "program": "our DFT code", "energy_above_hull_meV_per_atom": 0, "magnetic_order": "none"}, "notes_on_the_results": {"notes": ["Charges from +1 to −1 were calculated, in a supercell of 78 atoms whose images lie 10.9 Å apart. There, at one mean-value k-point, away from Γ, VASP relaxed eleven defect structures with PBEsol, and then, with r²SCAN, the best at each charge that the defect held. A relaxation stops, often at its first step in the second functional, once it is predicted to gain under 4 meV more in the first or 8 meV in the second, and that gain is counted. One that runs out of steps may have up to 50 meV left. The size correction (after Kumagai and Oba) uses a static permittivity of 8.6 to 11.7 by axis. Of three sites it is on the one that is lowest at a charge of −1, by 0.25 and 0.47 eV in PBEsol. Its other charges were started only there, and on another site its levels may differ. Of the four sites that S has, only three were calculated.", "Aligned by the mean electrostatic potential, HSE06's valence-band top lies 0.48 eV below r²SCAN's, and its conduction-band bottom 0.23 eV above r²SCAN's, whose gap is 2.19 eV with the supercell's settings. Unless it is said below, a deep level stays put while those edges move, so its depth changes by that edge's shift.", "At a charge of −1, it has 2 P at 2.28 Å and 2 Ag at 3.05 Å, where S had 2 P at 2.14 Å, and lies 0.3 Å off the site. At a charge of 0, with one unpaired electron and 49% of the atoms' spin on one As, it has 2 P at 2.32 Å and 2 Ag at 3.11 to 3.16 Å, where S had 2 P at 2.14 Å. At a charge of +1, it has 2 P at 2.32 Å and 2 Ag at 2.60 to 3.10 Å, where S had 2 P at 2.14 Å, and lies 0.6 Å off the site.", "At a charge of 0 the defect can capture an electron from the conduction-band bottom, which frees 1.75 eV. The atoms then move, by 2.6 amu^½ Å in mass-weighted distance, and give 0.24 eV to phonons, so the emission peaks at 1.51 eV. Of that relaxation, 0.08 eV is the correction for the cell's size, mostly for the ions' polarisation beyond it. The motion and its forces are only those within the cell. By the forces that set off that motion, the phonons' mean energy is 40 meV, and so the Huang–Rhys factor is 6.1. That makes the band 0.23 eV wide at half its height in the cold, and 0.29 eV at 300 K. The two states' parabolas cross 2.3 eV up, which is the classical barrier to capture without light. Any error in HSE06's gap passes into these energies. Stiff modes rule the phonons' mean energy, so the Huang–Rhys factor is a lower bound. The electron is taken from its band's edge, though by this method it first traps itself in this crystal, by 0.54 eV, which would lower the zero-phonon line by as much. In our tests in GaN, this method's emission peaks were 0.15 to 0.9 eV too low.", "With the Fermi level less than 0.29 eV below the conduction-band bottom its energy is below zero, so it would form until it had pushed the Fermi level back.", "The level (+1/0) lies inside r²SCAN's own valence band, and would leave the gap if it moved with that edge to HSE06's. Only the nearest neighbours are listed, so longer bonds may be left out. HSE06 often makes so wide a gap too narrow, by a few tenths of an eV or, in the widest, by over 2 eV, so levels may lie further from one edge or both than is given, and one just inside the true gap may be missed. The edges' error also passes into the formation energies of charged states, and of those with a shallow or localised carrier."]}, "run_times": {"this_property": ["Our DFT code, r²SCAN single point (26 atoms, 15 k-points): 15 s on 4 vCPUs (AMD EPYC).", "Our DFT code, HSE06 single point with band energies (26 atoms, 15 k-points, bands at 2 k-points): 4.5 min on 16 vCPUs (AMD EPYC).", "Our DFT code, r²SCAN single point with band energies (26 atoms, 36 k-points, bands at 4 k-points): 11 s on 16 vCPUs (AMD EPYC).", "Our DFT code, r²SCAN DFPT Γ-point phonons, permittivity and Born charges with their ground state (26 atoms, 32 k-points, further k-points of its own for the field's response): 2.5 min on 16 vCPUs (AMD EPYC).", "pydefect, finite-size charge corrections, 12 runs: 2 to 3 s each on 4 vCPUs (Intel Xeon), summing to 27 s.", "Its runs, timed or not, include those on the perfect crystal, and any on an element, but not those behind its hull of competing phases."]}}